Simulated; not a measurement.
{"material": "amorphous Ta₀.₆Si₀.₄O₂.₃ on monolayer MoTe₂", "family": "amorphous insulators on monolayer channels", "design": {"channel": "MoTe2", "host": "Ta", "guest": "Si", "share": 0.4, "nitrogen": 0}, "what": "one periodic stack of amorphous Ta₀.₆Si₀.₄O₂.₃ and monolayer MoTe₂, with two interfaces", "formula": "Mo12Ta26H8O103Si17Te24", "method": "A stack is periodic, with one perfect trigonal prismatic sheet of 12 formula units between the two faces of a film of the insulator. The film was melted and quenched alone by the learned potential PET-MAD, with every mass set to 25 u, and four hydrogens on each face, which extra anions balance (two H₂O in an oxide). Restraints kept it within 21 Å, the anions apart, and each hydrogen on an anion near its face. That potential, with D3's dispersion, laid the sheet on the film and set the stack's height. Then r²SCAN+rVV10 relaxed its atoms for up to about eight steps at Γ, and r²SCAN at one other k-point lined up the sheet and the film's middle by the potentials at their atoms. The insulator's edges are medians over 6 cells of the glass alone, which PET-MAD quenched and r²SCAN relaxed. They are from PBE0 with 1/ε∞ of exact exchange, in one snapshot of PET-MAD's zero-point and 300 K vibrations. The sheet is cut from the 2H crystal, as r²SCAN+rVV10 relaxes that. Its edges are the free sheet's in HSE06, each moved as spin–orbit coupling moves r²SCAN's. The code is our DFT code, but for the crystal, the spin–orbit shifts and the glass's ε∞, which are VASP's.", "check_against_measurements": {"summary": "This method failed its check, against 20 barriers for holes by photoemission on MoS₂ and WS₂ of one or more layers. A change of insulator was 1.31 eV off (root mean square), where 0.5 was allowed and predicting no change gives 1.28. The values were 1.0 eV off, and the worst, one each of TiO₂ and ZnO, 2.5 eV. Three changes of channel on silica were 0.95 eV off, against 0.57. Six conduction edges by internal photoemission were from 0.4 eV too low to 1.4 eV too high. These figures are from before hydrogen was tethered to the anions in the melt. The channel's gap, which the barrier for electrons subtracts, is unchecked, as are the density, the permittivity and the bonds.", "properties": {}}, "caveats": ["The barriers rest on the dipoles of the film's faces, which the potential and the assumed amount of hydrogen set, and the standard errors leave that out. The potential feels no long-range field, and nothing keeps a film unpolarised. So a stack's barriers are for the film's middle, between faces whose own can differ by 2 eV. An insulator that is grown on a sheet may meet it quite differently, and its screening of the sheet's gap isn't included.", "A stack has a gap if r²SCAN gives it over 0.3 eV at its one k-point. The others are averaged in, and the mean is unsound if they are the majority.", "By our own rule, a cell is partly crystallised if its cations' strongest Bragg peak is over half a perfect crystal's. Glassy ones have 0.15 to 0.4 of it, and some lie between.", "The hybrid's gaps of these glasses can miss those of real films by about 2 eV either way. Silica's is 9.9 eV against a measured 8.9 (Afanas'ev and Stesmans, 2000).", "The quick quench leaves defects in some films, such as molecules of water, or silicon with under four anions."], "this_stack": {"electron_barrier_ev": -0.128, "hole_barrier_ev": 5.13, "r2scan_gap_at_one_k_point_ev": 0.159}, "mean_of_all_stacks": {"electron_barrier_ev": 0.659, "hole_barrier_ev": 4.347, "percent_with_a_gap": 93.75}, "partly_crystallised": false, "strongest_bragg_peak_of_the_cations": 0.21, "closest_pair_across_without_hydrogen": {"atoms": "Te–O", "angstrom": 2.97}, "hydrogens_on_no_anion": 0, "oxygens_with_two_or_more_hydrogens": 0, "silicons_with_under_four_anions": 0, "quench_ps": 14.1, "structure_from_learned_potential": {"lattice_angstrom": [[12.271, 0.0, 0.0], [-6.135, 10.627, 0.0], [0.0, 0.0, 28.398]], "sites_fractional": [["Mo", 0.1653, 0.6606, 0.0627], ["Te", 0.8309, 0.3262, 0.0011], ["Te", 0.8335, 0.3282, 0.1279], ["Mo", 0.3336, 0.994, 0.0612], ["Te", 0.9974, 0.658, 0.9993], ["Te", 0.0006, 0.6615, 0.1269], ["Mo", 0.1655, 0.1605, 0.0624], ["Te", 0.83, 0.8261, 0.0013], ["Te", 0.8341, 0.8267, 0.1273], ["Mo", 0.3326, 0.4937, 0.0634], ["Te", 0.9965, 0.1592, 0.0002], ["Te", 0.0013, 0.1605, 0.1272], ["Mo", 0.4985, 0.8267, 0.0637], ["Te", 0.1648, 0.4921, 0.0003], ["Te", 0.1662, 0.4951, 0.1265], ["Mo", 0.4983, 0.327, 0.0638], ["Te", 0.1642, 0.9926, 0.9985], ["Te", 0.1662, 0.991, 0.1229], ["Mo", 0.6652, 0.6601, 0.0645], ["Te", 0.3332, 0.3276, 0.9998], ["Te", 0.3302, 0.3259, 0.1268], ["Mo", 0.8325, 0.9937, 0.0645], ["Te", 0.5, 0.6607, 0.0004], ["Te", 0.4977, 0.6598, 0.1272], ["Mo", 0.665, 0.1621, 0.0651], ["Te", 0.3331, 0.8258, 0.9992], ["Te", 0.3317, 0.8289, 0.1254], ["Mo", 0.8325, 0.4938, 0.0641], ["Te", 0.5017, 0.1627, 0.9998], ["Te", 0.4951, 0.1589, 0.1271], ["Mo", 0.9976, 0.8242, 0.0622], ["Te", 0.6657, 0.4939, 0.0008], ["Te", 0.6649, 0.4929, 0.1275], ["Mo", 0.9983, 0.3263, 0.064], ["Te", 0.6653, 0.9964, 0.0023], ["Te", 0.6647, 0.993, 0.1277], ["O", 0.9143, 0.2281, 0.6266], ["O", 0.8529, 0.7752, 0.7122], ["Ta", 0.4748, 0.3452, 0.7372], ["O", 0.0147, 0.4608, 0.752], ["Ta", 0.3717, 0.2451, 0.297], ["O", 0.5528, 0.6473, 0.4586], ["O", 0.1505, 0.3385, 0.5891], ["O", 0.298, 0.8115, 0.6645], ["O", 0.6008, 0.9443, 0.8019], ["O", 0.4073, 0.4567, 0.6364], ["O", 0.1758, 0.1473, 0.3056], ["O", 0.1683, 0.1447, 0.5816], ["O", 0.0855, 0.4718, 0.5311], ["O", 0.2366, 0.4917, 0.7664], ["Ta", 0.8374, 0.3412, 0.4019], ["Si", 0.0833, 0.9542, 0.4492], ["Ta", 0.919, 0.6454, 0.4603], ["Si", 0.5753, 0.0598, 0.4368], ["O", 0.9713, 0.6053, 0.5178], ["O", 0.8875, 0.4253, 0.5841], ["Ta", 0.794, 0.2458, 0.593], ["O", 0.0097, 0.8205, 0.4768], ["O", 0.7607, 0.6299, 0.4646], ["O", 0.147, 0.8555, 0.3322], ["O", 0.7913, 0.9188, 0.6397], ["O", 0.6291, 0.2528, 0.8861], ["O", 0.2418, 0.2384, 0.6639], ["O", 0.3996, 0.3526, 0.3489], ["O", 0.471, 0.0743, 0.8168], ["Si", 0.4057, 0.5946, 0.4455], ["Ta", 0.7553, 0.8017, 0.3303], ["O", 0.4303, 0.6267, 0.6995], ["O", 0.2616, 0.7295, 0.2269], ["O", 0.5651, 0.7005, 0.6196], ["O", 0.3244, 0.5743, 0.493], ["Si", 0.6776, 0.8753, 0.7859], ["O", 0.0727, 0.644, 0.6896], ["O", 0.3879, 0.7527, 0.7797], ["Ta", 0.9388, 0.3408, 0.2946], ["Si", 0.0166, 0.8081, 0.3616], ["O", 0.3819, 0.9018, 0.3262], ["O", 0.8399, 0.0583, 0.4609], ["O", 0.7128, 0.4947, 0.2886], ["O", 0.4945, 0.2559, 0.6867], ["O", 0.048, 0.2712, 0.2747], ["O", 0.7054, 0.183, 0.4226], ["O", 0.3022, 0.2402, 0.7524], ["O", 0.3525, 0.4555, 0.4218], ["O", 0.85, 0.9683, 0.343], ["O", 0.964, 0.4247, 0.3514], ["Ta", 0.7499, 0.0426, 0.5167], ["O", 0.5286, 0.8927, 0.6441], ["O", 0.1535, 0.4862, 0.6794], ["Ta", 0.4071, 0.6151, 0.765], ["O", 0.9782, 0.0377, 0.7481], ["O", 0.1493, 0.9933, 0.7223], ["Ta", 0.4484, 0.8035, 0.3576], ["Si", 0.0073, 0.5302, 0.555], ["Si", 0.7811, 0.843, 0.8741], ["O", 0.7275, 0.9224, 0.7322], ["O", 0.3938, 0.6907, 0.4101], ["O", 0.3799, 0.341, 0.2505], ["O", 0.0925, 0.8559, 0.2288], ["O", 0.9853, 0.6913, 0.3974], ["Ta", 0.2448, 0.6017, 0.2607], ["Si", 0.6452, 0.6105, 0.4309], ["Ta", 0.7722, 0.6055, 0.736], ["O", 0.3259, 0.6204, 0.6174], ["Ta", 0.4463, 0.9367, 0.781], ["O", 0.5511, 0.3081, 0.7836], ["O", 0.0379, 0.925, 0.3944], ["O", 0.0685, 0.4919, 0.2633], ["Ta", 0.1462, 0.1589, 0.7167], ["O", 0.8069, 0.2225, 0.5282], ["Ta", 0.1257, 0.0156, 0.2526], ["Ta", 0.3181, 0.2998, 0.5995], ["O", 0.9556, 0.2985, 0.4291], ["O", 0.6544, 0.2473, 0.6236], ["O", 0.5996, 0.0103, 0.4871], ["Si", 0.5089, 0.202, 0.6358], ["Ta", 0.5727, 0.5593, 0.8337], ["O", 0.6924, 0.0535, 0.5866], ["O", 0.3487, 0.3937, 0.5433], ["O", 0.9683, 0.0063, 0.2655], ["Ta", 0.996, 0.1288, 0.3148], ["O", 0.4792, 0.9861, 0.7185], ["O", 0.3331, 0.5318, 0.2306], ["O", 0.4733, 0.1046, 0.4449], ["Si", 0.6867, 0.3551, 0.3024], ["O", 0.9195, 0.0839, 0.5534], ["O", 0.7227, 0.588, 0.7981], ["O", 0.0087, 0.0716, 0.6621], ["O", 0.2321, 0.0002, 0.4517], ["O", 0.3216, 0.6644, 0.3195], ["Ta", 0.5061, 0.232, 0.8505], ["O", 0.4182, 0.5793, 0.842], ["Si", 0.3531, 0.1058, 0.4239], ["O", 0.3553, 0.1489, 0.8865], ["Si", 0.4194, 0.3764, 0.4047], ["O", 0.1049, 0.6322, 0.5936], ["O", 0.6187, 0.5096, 0.7087], ["O", 0.5939, 0.722, 0.7828], ["O", 0.5284, 0.9467, 0.3996], ["O", 0.5291, 0.4097, 0.8618], ["Si", 0.435, 0.9362, 0.6642], ["O", 0.9866, 0.6828, 0.7649], ["O", 0.7853, 0.3251, 0.2716], ["Ta", 0.6482, 0.8775, 0.606], ["O", 0.3388, 0.0739, 0.3674], ["O", 0.1366, 0.3008, 0.4824], ["O", 0.0569, 0.0617, 0.4667], ["O", 0.8352, 0.4986, 0.7188], ["O", 0.5684, 0.4634, 0.4164], ["Ta", 0.1152, 0.8685, 0.768], ["O", 0.8702, 0.1827, 0.3275], ["O", 0.2652, 0.8708, 0.7792], ["Ta", 0.2113, 0.424, 0.5259], ["O", 0.4325, 0.0491, 0.6365], ["Ta", 0.8702, 0.9372, 0.7017], ["O", 0.4417, 0.2503, 0.5986], ["O", 0.5379, 0.2612, 0.2933], ["O", 0.4661, 0.484, 0.7747], ["O", 0.7008, 0.6993, 0.3853], ["O", 0.3009, 0.0473, 0.2796], ["O", 0.6729, 0.6925, 0.8755], ["Si", 0.117, 0.4218, 0.7311], ["Si", 0.4326, 0.5969, 0.6424], ["Si", 0.9849, 0.5673, 0.7325], ["O", 0.6785, 0.8709, 0.5413], ["O", 0.7206, 0.3445, 0.3567], ["O", 0.709, 0.7495, 0.2671], ["O", 0.0585, 0.176, 0.3796], ["O", 0.8993, 0.7723, 0.3268], ["O", 0.9155, 0.8642, 0.8899], ["Ta", 0.0076, 0.1782, 0.4406], ["Si", 0.2951, 0.9643, 0.3267], ["O", 0.1811, 0.1176, 0.2046], ["O", 0.3641, 0.2419, 0.4307], ["Ta", 0.0271, 0.1623, 0.6013], ["O", 0.0875, 0.2786, 0.7287], ["O", 0.5886, 0.8059, 0.3343], ["O", 0.0855, 0.9228, 0.8206], ["O", 0.7247, 0.9086, 0.9089], ["O", 0.7904, 0.9013, 0.8215], ["Ta", 0.1946, 0.6402, 0.6468], ["O", 0.8576, 0.4697, 0.4412], ["H", 0.3465, 0.4604, 0.2378], ["H", 0.6258, 0.7137, 0.2541], ["H", 0.1388, 0.811, 0.2305], ["H", 0.7949, 0.567, 0.2929], ["H", 0.9802, 0.8871, 0.8655], ["H", 0.273, 0.0872, 0.8753], ["H", 0.4225, 0.6394, 0.8649], ["H", 0.7457, 0.9928, 0.9006]]}, "structure_after_r2scan": {"lattice_angstrom": [[12.271, 0.0, 0.0], [-6.135, 10.627, 0.0], [0.0, 0.0, 28.398]], "sites_fractional": [["Mo", 0.1079, 0.6492, 0.0596], ["Te", 0.7758, 0.3129, 0.9975], ["Te", 0.7769, 0.3145, 0.1252], ["Mo", 0.2792, 0.9812, 0.0594], ["Te", 0.9403, 0.6435, 0.9955], ["Te", 0.9427, 0.6465, 0.1243], ["Mo", 0.108, 0.1497, 0.0598], ["Te", 0.7736, 0.8109, 0.9978], ["Te", 0.7749, 0.811, 0.124], ["Mo", 0.2788, 0.4809, 0.0597], ["Te", 0.9405, 0.1463, 0.9966], ["Te", 0.9427, 0.1459, 0.1249], ["Mo", 0.4394, 0.8109, 0.0595], ["Te", 0.1077, 0.4788, 0.9979], ["Te", 0.1104, 0.4816, 0.1226], ["Mo", 0.4387, 0.3099, 0.0608], ["Te", 0.1085, 0.9795, 0.9975], ["Te", 0.105, 0.9762, 0.1199], ["Mo", 0.6069, 0.6475, 0.0603], ["Te", 0.2761, 0.3133, 0.9964], ["Te", 0.2739, 0.3139, 0.1241], ["Mo", 0.778, 0.9797, 0.0608], ["Te", 0.4426, 0.647, 0.9956], ["Te", 0.4417, 0.6479, 0.1237], ["Mo", 0.6093, 0.1507, 0.0617], ["Te", 0.2751, 0.8136, 0.9957], ["Te", 0.2755, 0.8147, 0.1228], ["Mo", 0.7786, 0.4799, 0.0608], ["Te", 0.4452, 0.1484, 0.9971], ["Te", 0.4406, 0.1459, 0.125], ["Mo", 0.9374, 0.8062, 0.0592], ["Te", 0.6084, 0.4786, 0.9982], ["Te", 0.6079, 0.4793, 0.1232], ["Mo", 0.9396, 0.3101, 0.061], ["Te", 0.6095, 0.9835, 0.9991], ["Te", 0.6077, 0.9786, 0.1232], ["O", 0.929, 0.2328, 0.6276], ["O", 0.8684, 0.7853, 0.7128], ["Ta", 0.4909, 0.3571, 0.738], ["O", 0.0268, 0.4646, 0.7513], ["Ta", 0.3834, 0.246, 0.2952], ["O", 0.5654, 0.647, 0.4571], ["O", 0.1642, 0.342, 0.589], ["O", 0.3065, 0.8159, 0.6661], ["O", 0.612, 0.9547, 0.8014], ["O", 0.4205, 0.4622, 0.6362], ["O", 0.1892, 0.1442, 0.3057], ["O", 0.1819, 0.1478, 0.5832], ["O", 0.0948, 0.4669, 0.5292], ["O", 0.249, 0.4969, 0.7695], ["Ta", 0.8438, 0.3382, 0.4031], ["Si", 0.0928, 0.9525, 0.4505], ["Ta", 0.9291, 0.6441, 0.4613], ["Si", 0.5838, 0.0556, 0.439], ["O", 0.9855, 0.6059, 0.5181], ["O", 0.9041, 0.4286, 0.5851], ["Ta", 0.8071, 0.2488, 0.5941], ["O", 0.0173, 0.8191, 0.4781], ["O", 0.7697, 0.6261, 0.4664], ["O", 0.166, 0.8489, 0.3366], ["O", 0.8076, 0.93, 0.6405], ["O", 0.6378, 0.2534, 0.886], ["O", 0.2558, 0.2461, 0.6648], ["O", 0.4086, 0.3453, 0.3495], ["O", 0.4816, 0.0865, 0.8151], ["Si", 0.4177, 0.5926, 0.4445], ["Ta", 0.7712, 0.7986, 0.3291], ["O", 0.4429, 0.6285, 0.7019], ["O", 0.2715, 0.7344, 0.2296], ["O", 0.5831, 0.7066, 0.6242], ["O", 0.3375, 0.5723, 0.4927], ["Si", 0.6905, 0.887, 0.7863], ["O", 0.0726, 0.6346, 0.6849], ["O", 0.3989, 0.7595, 0.78], ["Ta", 0.9503, 0.3399, 0.2948], ["Si", 0.0328, 0.8058, 0.3627], ["O", 0.4028, 0.9049, 0.3276], ["O", 0.8484, 0.0563, 0.4621], ["O", 0.7256, 0.4978, 0.2917], ["O", 0.5106, 0.2647, 0.6879], ["O", 0.0687, 0.2789, 0.2754], ["O", 0.7129, 0.1792, 0.424], ["O", 0.3178, 0.2521, 0.7538], ["O", 0.365, 0.453, 0.4215], ["O", 0.8694, 0.9652, 0.3395], ["O", 0.97, 0.416, 0.3533], ["Ta", 0.7624, 0.0441, 0.5178], ["O", 0.5384, 0.8974, 0.6456], ["O", 0.1766, 0.4965, 0.6814], ["Ta", 0.4199, 0.6226, 0.7679], ["O", 0.9944, 0.0464, 0.7491], ["O", 0.1678, 0.0039, 0.7244], ["Ta", 0.4643, 0.8018, 0.3579], ["Si", 0.0226, 0.5302, 0.5544], ["Si", 0.7919, 0.8651, 0.8755], ["O", 0.7419, 0.9347, 0.7325], ["O", 0.4018, 0.6874, 0.4103], ["O", 0.3956, 0.3515, 0.2522], ["O", 0.113, 0.8507, 0.2323], ["O", 0.9975, 0.6886, 0.3994], ["Ta", 0.2556, 0.6043, 0.2609], ["Si", 0.6591, 0.61, 0.4303], ["Ta", 0.7873, 0.614, 0.7358], ["O", 0.3448, 0.6302, 0.6192], ["Ta", 0.4563, 0.9454, 0.783], ["O", 0.5686, 0.3204, 0.7834], ["O", 0.0529, 0.9232, 0.3952], ["O", 0.0793, 0.4967, 0.2681], ["Ta", 0.1624, 0.1669, 0.7183], ["O", 0.8197, 0.2241, 0.5295], ["Ta", 0.1465, 0.0118, 0.2512], ["Ta", 0.3318, 0.3038, 0.5999], ["O", 0.9618, 0.2932, 0.4301], ["O", 0.6672, 0.2517, 0.6242], ["O", 0.6105, 0.0106, 0.4902], ["Si", 0.5227, 0.2077, 0.6376], ["Ta", 0.5931, 0.5747, 0.8354], ["O", 0.7078, 0.0581, 0.5891], ["O", 0.3588, 0.3906, 0.5426], ["O", 0.9911, 0.016, 0.26], ["Ta", 0.0139, 0.1293, 0.3106], ["O", 0.4877, 0.9908, 0.72], ["O", 0.3346, 0.5298, 0.2282], ["O", 0.4819, 0.0995, 0.4489], ["Si", 0.6978, 0.3557, 0.3031], ["O", 0.9343, 0.0876, 0.5545], ["O", 0.74, 0.6027, 0.7975], ["O", 0.0252, 0.078, 0.6636], ["O", 0.2419, 0.0018, 0.4553], ["O", 0.3413, 0.6662, 0.319], ["Ta", 0.5196, 0.2443, 0.8509], ["O", 0.4341, 0.5882, 0.8428], ["Si", 0.364, 0.1038, 0.4268], ["O", 0.3693, 0.1661, 0.8852], ["Si", 0.4321, 0.3736, 0.4047], ["O", 0.126, 0.6335, 0.5912], ["O", 0.6327, 0.5205, 0.7088], ["O", 0.6073, 0.7337, 0.783], ["O", 0.5388, 0.9412, 0.403], ["O", 0.5542, 0.4261, 0.8625], ["Si", 0.4449, 0.9409, 0.666], ["O", 0.9995, 0.6864, 0.7614], ["O", 0.7966, 0.3273, 0.273], ["Ta", 0.6607, 0.8819, 0.6084], ["O", 0.3515, 0.0687, 0.3711], ["O", 0.149, 0.299, 0.48], ["O", 0.0617, 0.0576, 0.4674], ["O", 0.8408, 0.4975, 0.72], ["O", 0.5815, 0.4634, 0.4152], ["Ta", 0.1252, 0.8724, 0.7686], ["O", 0.8818, 0.1769, 0.3237], ["O", 0.2734, 0.875, 0.7833], ["Ta", 0.2223, 0.4215, 0.5237], ["O", 0.4439, 0.0548, 0.6384], ["Ta", 0.884, 0.9464, 0.7032], ["O", 0.4556, 0.255, 0.5998], ["O", 0.5497, 0.2625, 0.2936], ["O", 0.4842, 0.4946, 0.7764], ["O", 0.7228, 0.7001, 0.3858], ["O", 0.3155, 0.0445, 0.2832], ["O", 0.6922, 0.7108, 0.8752], ["Si", 0.1333, 0.4294, 0.7327], ["Si", 0.4477, 0.6026, 0.645], ["Si", 0.9917, 0.5662, 0.7307], ["O", 0.691, 0.8738, 0.544], ["O", 0.7279, 0.342, 0.3582], ["O", 0.7304, 0.7543, 0.2659], ["O", 0.0682, 0.1735, 0.3787], ["O", 0.9187, 0.7709, 0.3268], ["O", 0.9296, 0.9009, 0.8931], ["Ta", 0.0168, 0.175, 0.4389], ["Si", 0.3116, 0.9626, 0.3294], ["O", 0.2287, 0.1188, 0.2069], ["O", 0.3793, 0.2422, 0.4329], ["Ta", 0.0408, 0.1663, 0.6025], ["O", 0.1016, 0.2854, 0.7295], ["O", 0.6074, 0.8055, 0.3374], ["O", 0.0799, 0.9164, 0.8195], ["O", 0.7144, 0.9182, 0.9038], ["O", 0.8051, 0.9145, 0.8207], ["Ta", 0.2086, 0.6449, 0.6468], ["O", 0.8658, 0.4667, 0.4429], ["H", 0.35, 0.4604, 0.2362], ["H", 0.6758, 0.6771, 0.2495], ["H", 0.1589, 0.8053, 0.2282], ["H", 0.8114, 0.5658, 0.2909], ["H", 0.9909, 0.9119, 0.8687], ["H", 0.2792, 0.1218, 0.8824], ["H", 0.4274, 0.637, 0.8682], ["H", 0.7499, 0.0063, 0.911]]}, "definitions": "The barrier for holes is the channel's valence edge less the insulator's, and that for electrons is the insulator's conduction edge less the channel's. By our own rule, the glass's valence edge passes over one filled level for every 20 anions, which in oxides usually puts it 0.2 to 0.7 eV under the highest, and with nitrogen can put it further. Its conduction edge passes over up to as many empty levels that are spread over fewer than ten atoms.", "run_times": ["r²SCAN and HSE06 on the channel in our DFT code, 2 runs (3 to 12 atoms): 17 to 235 s each on 16 vCPUs (AMD EPYC, Intel Xeon).", "melt, quench and vibrations of the glass with PET-MAD, 6 runs (99 atoms): 1,942 to 2,043 s each on 4 vCPUs (AMD EPYC).", "r²SCAN relaxation of the glass in our DFT code, 6 runs (99 atoms): 217 to 488 s each on 16 vCPUs (AMD EPYC, Intel Xeon).", "levels of the glass in our DFT code, once with HSE06 and twice with dielectric-dependent PBE0, 6 runs (99 atoms): 219 to 528 s each on 16 vCPUs (AMD EPYC, Intel Xeon).", "melt and quench of the film with PET-MAD, 16 runs (154 atoms): 1,973 to 4,379 s each on 4 vCPUs (AMD EPYC).", "relaxation of the sheet on the film with PET-MAD and D3, 16 runs (190 atoms): 399 to 1,083 s each on 4 vCPUs (AMD EPYC).", "r²SCAN+rVV10 relaxation of the stack in our DFT code, 16 runs (190 atoms): 108 to 1,097 s each on 16 vCPUs (AMD EPYC, Intel Xeon)."]}